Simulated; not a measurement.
{"formula": "Mg5ZnO6", "space_group": "C2/m", "property": "point defect", "of": {"defect": "Mg vacancy", "site": ["Mg", "4g", 0, 0.3346, 0]}, "method": {"name": "HSE06 supercell at one k-point, with the atoms held where r²SCAN left them after a search in PBEsol, and corrected for its size", "program": "VASP 6.6.1, with our DFT code for the band gap and the permittivities, and pydefect 0.10.1 for the correction", "known_error": "This sort of defect wasn't checked systematically, but donors' levels deeper than 0.1 eV were 0.3 eV from measured ones on average, and anion vacancies' 0.5 eV; it binds localised holes less deeply than our study in r²SCAN, by up to 2 eV in the widest gaps."}, "notes": ["At a charge of 0 or above, the vacancy's holes can bond the anions around it in many ways. So further starting structures brought those anions together, or moved one towards the empty site. The most promising new structures, if any, were also relaxed in r²SCAN, and count where it finds them clearly lower. A still lower one isn't ruled out.", "Only the nearest neighbours are listed, so longer bonds may be left out.", "The remaining notes are on the crystal's structure and ground state.", "The gap in r²SCAN is typically 20 to 30% too narrow, by our tests."], "caution": "Some of these results are doubtful; see the notes after them.", "values": {"host_band_gap_eV": 5.5, "stable_charges": null, "transition_levels": [{"charges": "+2/-1", "above_valence_band_eV": null, "below_conduction_band_eV": null}, {"charges": "-1/-2", "above_valence_band_eV": 0.91, "below_conduction_band_eV": 4.59}]}, "structure": {"cell": {"a": 5.164, "b": 8.94, "c": 5.163, "beta": 109.51}, "sites": [["Mg", "2a", 0, 0, 0], ["Mg", "4g", 0, 0.3346, 0], ["Mg", "4h", 0, 0.1669, 0.5], ["Zn", "2d", 0, 0.5, 0.5], ["O", "4i", 0.2467, 0, 0.7535], ["O", "8j", 0.2472, 0.1687, 0.2479]], "relaxed_in": "r²SCAN", "starting_structure": "a calculated one from the Alexandria database"}, "ground_state": {"method": "r²SCAN", "program": "our DFT code", "energy_above_hull_meV_per_atom": 15, "magnetic_order": "none"}, "notes_on_the_results": {"notes": ["Charges from +4 to −2 were calculated, in a supercell of 96 atoms whose images lie 10.3 Å apart. There, at one mean-value k-point, away from Γ, VASP relaxed 44 defect structures with PBEsol, and then, with r²SCAN, the best at each charge that the defect held. A relaxation stops, often at its first step in the second functional, once it is predicted to gain under 4 meV more in the first or 8 meV in the second, and that gain is counted. One that runs out of steps may have up to 50 meV left. The size correction (after Kumagai and Oba) uses a static permittivity of 11.3 to 11.4 by axis. Of three sites it is on the one that is lowest at a charge of −2, by 0.04 and 0.08 eV in PBEsol. Its other charges were started only there, and on another site its levels may differ.", "VASP then ran HSE06 on three of the defect's structures and on the perfect cell, with the atoms held. Those are the states that were stable in r²SCAN or might become so, and the hybrid hasn't tested any other charge. The valence-band top is the perfect cell's highest level, moved by r²SCAN's step from its k-point to the true top, and the gap of 5.5 eV is HSE06's by our DFT code.", "As the Fermi level rises through the gap, the defect's charge seems to go from +2 to −1, then −2. (+2/−1) isn't settled: at a charge of 0, a further hole may well be held like the one before it, but this method can't show by how much. The charge of +2 may not be stable at all, since the state at a charge of 0 may lie lower. (−1/−2) lies 0.91 eV above the valence-band top and 4.59 eV below the conduction-band bottom.", "Counting from the valence-band top, the study from r²SCAN's energies, in the same gap, has (+2/0) not settled; (0/−1) not settled; (−1/−2) at 1.66 eV. That study's energy at a charge of −1 isn't plain r²SCAN's, whose self-interaction tends to spread a carrier. The trapped hole's energy is taken from its orbital, as calculated in the same structure without that carrier. Not all of that study's levels are settled.", "At a charge of −2, its 6 nearest O (at first 2.10 Å away) move about 0.15 Å outwards. At a charge of −1, with one unpaired electron and 43% of the atoms' spin on one O, its 6 nearest O (at first 2.10 Å away) move about 0.15 Å outwards. At a charge of +2, one O atom nearby moves 1.8 Å, into the empty site, and then has 2 O at 1.51 Å.", "At a charge of +2, HSE06 leaves a force of 1.4 eV/Å, net of any in the perfect cell, on an atom, so that state might gain up to some tenths of an eV by relaxing. With self-interaction taken out, the study in r²SCAN traps a hole 1.66 eV from the valence-band top, at a charge of −1. Methods can differ by half an eV or more on such a carrier, even on one structure.", "These further numbers aren't settled. By HSE06's own states, at +2, −1 and −2, (+2/−1) lies 0.36 eV above the valence-band top.", "HSE06 often makes so wide a gap too narrow, by a few tenths of an eV or, in the widest, by over 2 eV, so levels may lie further from one edge or both than is given, and one just inside the true gap may be missed."]}, "run_times": {"this_property": ["Our DFT code, r²SCAN single point (12 atoms, 84 k-points): 6 s on 4 vCPUs (AMD EPYC).", "Our DFT code, HSE06 single point with band energies (12 atoms, 60 k-points, bands at 2 k-points): 35 s on 16 vCPUs (AMD EPYC).", "Our DFT code, r²SCAN single point with band energies (12 atoms, 192 k-points, bands at 4 k-points): 11 s on 4 vCPUs (AMD EPYC).", "Our DFT code, r²SCAN DFPT Γ-point phonons, permittivity and Born charges with their ground state (12 atoms, 84 k-points, further k-points of its own for the field's response): 22 s on 16 vCPUs (AMD EPYC).", "pydefect, finite-size charge corrections, 43 runs: 2 to 3 s each on 4 vCPUs, summing to 88 s.", "Its runs, timed or not, include those on the perfect crystal, and the semilocal search for the defect's structures."]}}